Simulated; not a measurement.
{"material": "amorphous La₂Hf₂O₇", "defect": "interstitial Ag", "method": "These results are calculated by density functional theory, in the hybrid HSE06 unless a key names another functional. The film is modelled by 6 periodic cells, with no surface, which were chosen from 8 for a low energy and a wide gap. First the learned potential PET-MAD-S 1.6 quenched them from the melt at about 80 K/ps, with springs to keep hot anions from pairing. r²SCAN then aged each by keeping whichever of over 100 local disturbances lowered it, and r²SCAN+rVV10 relaxed it to zero stress. Plain r²SCAN then relaxed its atoms once more. Each site is a random hollow of a cell. The film only relaxes about the defect, and isn't melted or annealed with it, so an impurity that was there during growth may be bonded otherwise. The search can move the defect by a bond or more, and to another place at each charge. Our plane-wave PAW DFT code relaxed each charge at fixed volume and spin, first in r²SCAN (500 eV) from distorted starts and from the neighbouring charges' structures, and then in HSE06 (450 eV) from the best of those, at Γ. Spin–orbit coupling and zero-point motion are left out. Charged cells have Kumagai and Oba's correction, and vertical levels that of Gake et al., both in our own code, with the film's dielectric constants from perturbation theory in r²SCAN, at Γ in one to three of its cells.", "known_error": "In our tests, mostly on vacancies, H and main-group guests in oxides and nitrides, a site's thermodynamic level in HSE06 moved by 0.05 eV in VASP at the same structures (root mean square), by 0.2 in a cell four times as large, and by 0.2 with 60% more starts, which moved a mean of six sites by 0.1. Most hardly moved, and a few by 1 eV or more. Those starts moved HSE06's vertical levels by 0.4 eV, and formation energies in both HSE06 and r²SCAN by 0.2, apart from two sites in Si₃N₄. Where we compared them, HSE06's gaps of such cells lay from about 1.5 eV under measured ones (SiO₂ and AlN) to about 1 over (Nb₂O₅), so whether a level near an edge is in a real film's gap isn't settled.", "check_against_measurements": "In HSE06, eleven vertical levels in amorphous oxides were 0.9 eV from measured absorption, photoemission and detrapping energies (root mean square), which misses our bar of 0.6, though an absorption also has the attraction that these leave out. The error in a change was 1.2 eV, against 2.1 for predicting none. HSE06's thermodynamic levels in two silicate glasses failed against redox potentials in melts: under 80% of pairs were in order, and changes were worse than predicting none. A melt compensates each charge and these cells don't, and the errors follow the defect's charge, by about 1 eV for each unit.", "definitions": "A level is the Fermi level at which two relaxed charges are equal in energy, whatever barrier lies between them. A vertical level keeps the atoms of its first charge, and has no attraction between electron and hole. Each method's edges are its own highest filled and lowest empty levels of the same cell with nothing added. They can be tail states, and they and the film's own traps can lie on the miscoordinated atoms that a fast quench leaves. U is the level at which a charge gains an electron less that at which it loses one. It is given only at sites where every carrier is on or beside the defect, and the spin on the Ag changes in both steps with no bond between anions made or broken, so its mean needn't be the difference of the mean levels. A carrier counts as spread if under about half of it lies in a sphere of 15 atoms' volume. So small a cell can't hold a shallow, hydrogen-like state. A state with no unpaired electron is spin-restricted. Each method has its own state of each charge, which is the lowest that it found, except that one with a spread carrier has to be 0.7 eV lower to count, and one with a carrier trapped elsewhere 0.5 eV. Charges that weren't tried can be lower, as the film itself can trap further carriers. A bond is any contact within 0.45 Å of the covalent radii's sum that no third atom bridges at over 80°. Formation energies have the Fermi level at the method's own valence edge, and exchange atoms with fcc Ag. They leave out what the glass itself gained, where undoing the defect shows a gain. If the Ag held all the change, its formal valence would be the charge. An atom's spin or share is that in its Voronoi cell.", "charges_tried": ["+3", "+2", "+1", "0", "−1"], "site": "3 of 6", "place_angstrom": [1.43, 8.88, 1.01], "the_host_cells_atoms_by_number_of_bonds_in_r2scan": {"Hf": {"5": 3, "6": 16, "7": 1}, "La": {"5": 1, "6": 3, "7": 7, "8": 8, "9": 1}, "O": {"3": 20, "4": 47, "5": 3}}, "structure_before_relaxing_made_from_the_r2scan_host": {"lattice_angstrom": [[11.878, 0.213, 0.035], [0.215, 11.761, 0.107], [0.031, 0.102, 11.601]], "positions_angstrom": {"Hf1": [8.32, 0.22, 1.72], "Hf2": [8.9, 5.42, 9.93], "Hf3": [9.6, 3.2, 1.26], "Hf4": [8.86, 8.99, 3.37], "Hf5": [3.09, 10.81, 6.84], "Hf6": [11.25, 7.83, 5.2], "Hf7": [8.63, 0.11, 5.78], "Hf8": [8.34, 3.37, 7.38], "Hf9": [8.2, 1.29, 10.08], "Hf10": [3.01, 11.13, 1.53], "Hf11": [10.87, 5.51, 7.36], "Hf12": [6.69, 7.65, 9.82], "Hf13": [4.72, 1.98, 1.8], "Hf14": [6.96, 2.97, 3.93], "Hf15": [0.87, 2.73, 1.65], "Hf16": [2.46, 3.64, 7.59], "Hf17": [12.36, 8.85, 8.2], "Hf18": [5.81, 8.55, 2.03], "Hf19": [3.46, 4.99, 1.31], "Hf20": [4.3, 4.86, 4.51], "La21": [11.92, 11.23, 11.11], "La22": [5.7, 1.19, 7.35], "La23": [5.98, 11.13, 4.28], "La24": [7.05, 5.65, 1.49], "La25": [11.6, 6.52, 1.8], "La26": [3.09, 8.28, 11.35], "La27": [5.18, 4.05, 9.68], "La28": [0.02, 12.08, 7.2], "La29": [9.1, 9.24, 11.42], "La30": [11.3, 2.83, 9.51], "La31": [7.27, 6.34, 5.54], "La32": [2.79, 1.07, 9.82], "La33": [2.66, 8.25, 4.17], "La34": [1.42, 5.57, 10.1], "La35": [-1.32, 3.19, 4.52], "La36": [8.71, 8.99, 7.62], "La37": [4.11, 7.35, 7.68], "La38": [5.72, 10.82, 10.55], "La39": [2.62, 1.7, 4.64], "La40": [11.44, -0.19, 3.33], "O41": [7.03, 1.4, 5.2], "O42": [1.76, 3.27, 9.64], "O43": [10.84, 7.6, 7.4], "O44": [2.39, 10.52, -0.37], "O45": [8.33, 1.93, 0.34], "O46": [7.36, 10.03, 2.22], "O47": [9.73, 1.57, 2.54], "O48": [10.02, 0.65, 9.77], "O49": [0.94, 5.0, 7.61], "O50": [10.21, 10.87, 1.39], "O51": [0.65, 0.71, 9.46], "O52": [1.02, 7.27, 0.22], "O53": [3.57, 5.73, 11.05], "O54": [6.6, 7.38, 7.77], "O55": [8.24, 3.83, 5.38], "O56": [6.61, 1.35, 2.47], "O57": [8.28, 1.33, 7.6], "O58": [9.63, 7.95, 1.83], "O59": [4.84, 8.41, 9.79], "O60": [9.13, 5.0, 0.32], "O61": [3.68, 9.11, 6.22], "O62": [1.93, 9.9, 2.62], "O63": [4.82, 9.22, 3.61], "O64": [3.64, 5.18, 8.39], "O65": [3.09, 3.83, 5.69], "O66": [1.45, 10.37, 8.0], "O67": [6.83, 5.65, 10.36], "O68": [10.8, 9.4, 4.0], "O69": [7.43, 9.58, 9.54], "O70": [8.7, 3.3, 9.53], "O71": [5.19, 3.88, 1.0], "O72": [4.59, 9.8, 0.91], "O73": [10.36, 1.11, 5.24], "O74": [10.9, 5.29, 9.55], "O75": [10.77, 5.75, 5.37], "O76": [11.31, 2.68, 0.22], "O77": [8.23, 3.85, 2.61], "O78": [10.13, 10.65, 6.89], "O79": [1.21, 0.68, 1.27], "O80": [7.32, 10.61, 6.35], "O81": [3.87, 0.41, 2.86], "O82": [4.89, 2.86, 3.86], "O83": [4.78, 6.4, 5.62], "O84": [0.61, 7.05, 3.71], "O85": [8.97, 8.03, 5.23], "O86": [11.13, 9.45, 9.7], "O87": [3.12, 5.68, 3.22], "O88": [3.99, 2.48, 8.36], "O89": [1.44, 4.62, 0.89], "O90": [6.41, 3.6, 7.66], "O91": [7.94, 11.42, 11.49], "O92": [1.64, 11.42, 5.45], "O93": [8.78, 5.41, 7.77], "O94": [8.81, 7.41, 9.81], "O95": [6.26, 4.95, 3.9], "O96": [1.96, 7.69, 9.03], "O97": [2.93, 2.95, 2.04], "O98": [4.73, 6.87, 1.54], "O99": [4.23, 11.32, 8.5], "O100": [11.12, 4.16, 2.37], "O101": [0.59, 2.06, 3.55], "O102": [10.52, 3.43, 7.15], "O103": [0.98, 8.34, 6.09], "O104": [6.22, 1.19, 9.64], "O105": [4.39, 12.73, 11.95], "O106": [6.98, 8.09, 11.87], "O107": [1.58, 1.91, 6.97], "O108": [7.24, 7.52, 3.21], "O109": [8.74, 11.14, 3.92], "O110": [4.19, 0.26, 5.72], "Ag111": [1.43, 8.88, 1.01]}}, "gap_in_hse06_ev": 5.34, "gap_in_r2scan_ev": 4.25, "levels": [{"charges": "+3/+2", "above_valence_edge_in_hse06_ev": 1.05, "below_conduction_edge_in_hse06_ev": 4.3, "above_valence_edge_in_r2scan_ev": 0.37}, {"charges": "+2/+1", "above_valence_edge_in_hse06_ev": 1.06, "below_conduction_edge_in_hse06_ev": 4.28, "above_valence_edge_in_r2scan_ev": 0.51}, {"charges": "+1/0", "above_valence_edge_in_hse06_ev": 3.89, "below_conduction_edge_in_hse06_ev": 1.46, "above_valence_edge_in_r2scan_ev": 3.1}, {"charges": "0/−1", "above_valence_edge_in_hse06_ev": 3.04, "below_conduction_edge_in_hse06_ev": 2.3, "above_valence_edge_in_r2scan_ev": 2.24}, {"charges": "+1/−1", "above_valence_edge_in_hse06_ev": 3.47, "below_conduction_edge_in_hse06_ev": 1.88, "above_valence_edge_in_r2scan_ev": 2.67}], "vertical_levels": [{"from_charge": "+3", "to_charge": "+2", "above_valence_edge_in_hse06_ev": 2.58, "below_conduction_edge_in_hse06_ev": 2.77}, {"from_charge": "+2", "to_charge": "+3", "above_valence_edge_in_hse06_ev": -0.39, "below_conduction_edge_in_hse06_ev": 5.74, "notes_on_hse06": ["Here it lies within the valence band."]}, {"from_charge": "+2", "to_charge": "+1", "above_valence_edge_in_hse06_ev": 2.43, "below_conduction_edge_in_hse06_ev": 2.91}, {"from_charge": "+1", "to_charge": "+2", "above_valence_edge_in_hse06_ev": -0.1, "below_conduction_edge_in_hse06_ev": 5.44, "notes_on_hse06": ["Here it lies within the valence band."]}, {"from_charge": "0", "to_charge": "+1", "above_valence_edge_in_hse06_ev": 1.85, "below_conduction_edge_in_hse06_ev": 3.49}, {"from_charge": "0", "to_charge": "−1", "above_valence_edge_in_hse06_ev": 4.15, "below_conduction_edge_in_hse06_ev": 1.19}, {"from_charge": "−1", "to_charge": "0", "above_valence_edge_in_hse06_ev": 2.03, "below_conduction_edge_in_hse06_ev": 3.31}], "u_by_charge_in_hse06_ev": {"+2": 0.02, "+1": 2.83, "0": -0.84}, "states_in_hse06": [{"charge": "+3", "unpaired_electrons": 0, "carriers": "on or beside the defect", "lowest_of_the_charges_tried_at_fermi_levels": "below 1.05 eV", "formation_energy_in_r2scan_ev": -1.54, "correction_included_in_hse06_ev": 1.33, "bonds_of_the_added_Ag": "O at 1.97, O at 1.98, O at 1.98, O at 2.04 Å", "other_minima": [{"uncorrected_energy_over_this_in_hse06_ev": 0.25, "unpaired_electrons": 0}, {"uncorrected_energy_over_this_in_hse06_ev": 0.43, "unpaired_electrons": 2}], "unpaired_electrons_tried_in_either_method": [0, 2], "starts": {"HSE06": 3, "r²SCAN": 19}, "largest_force_ev_per_angstrom": 0.027, "relaxed_positions_of_atoms_that_moved_over_0.15_angstrom": {"Hf5": [3.19, 10.81, 6.99], "Hf10": [3.14, 11.04, 1.66], "Hf15": [0.86, 2.56, 1.55], "Hf19": [3.32, 4.86, 1.34], "La21": [11.84, 11.43, 11.13], "La24": [6.92, 5.64, 1.39], "La25": [11.28, 6.21, 1.84], "La26": [3.28, 8.07, 11.28], "La32": [2.85, 1.3, 10.01], "La33": [2.92, 8.13, 4.37], "La35": [-1.07, 3.09, 4.7], "La40": [11.17, -0.17, 3.41], "O44": [1.81, 9.78, 0.43], "O47": [9.53, 1.57, 2.61], "O48": [10.07, 0.77, 9.61], "O49": [0.95, 5.16, 7.67], "O51": [0.81, 0.72, 9.42], "O52": [0.88, 7.19, 0.51], "O55": [8.43, 3.7, 5.29], "O61": [3.86, 9.18, 6.25], "O62": [1.76, 10.09, 3.02], "O63": [4.58, 9.44, 3.33], "O65": [3.22, 3.76, 5.74], "O72": [4.5, 9.76, 0.71], "O75": [11.04, 5.81, 5.3], "O76": [11.23, 2.47, 0.22], "O77": [7.98, 3.85, 2.4], "O79": [1.5, 0.65, 0.86], "O83": [4.6, 6.54, 5.49], "O84": [0.66, 7.34, 3.38], "O89": [1.3, 4.51, 0.87], "O92": [1.76, 11.53, 5.74], "O95": [6.31, 4.92, 4.1], "O99": [4.18, 11.42, 8.69], "O100": [11.08, 3.98, 2.44], "O101": [0.6, 1.78, 3.39], "O103": [1.12, 8.2, 6.09], "O105": [4.45, 12.52, 12.06], "O107": [1.17, 2.29, 6.74], "O108": [7.09, 7.66, 3.29], "Ag111": [1.08, 8.64, 1.85]}}, {"charge": "+2", "unpaired_electrons": 1, "carriers": "on or beside the defect", "lowest_of_the_charges_tried_at_fermi_levels": "above 1.05 eV and below 1.06 eV", "formation_energy_in_r2scan_ev": -1.17, "correction_included_in_hse06_ev": 0.73, "bonds_of_the_added_Ag": "O at 2.15, O at 2.18, O at 2.23, O at 2.29, O at 2.52, La at 3.36 Å", "atoms_with_most_spin": [{"atom": "Ag111", "spin": 0.4}, {"atom": "O52", "spin": 0.19, "from_the_added_atom_angstrom": 2.2, "bonds": "Ag at 2.18, La at 2.35, La at 2.39, La at 2.83 Å"}, {"atom": "O58", "spin": 0.15, "from_the_added_atom_angstrom": 2.3, "bonds": "Hf at 2.05, Ag at 2.29, La at 2.46, La at 2.47 Å"}, {"atom": "O68", "spin": 0.14, "from_the_added_atom_angstrom": 2.2, "bonds": "Hf at 2.12, Hf at 2.16, Ag at 2.23, La at 2.43 Å"}], "other_minima": [{"uncorrected_energy_over_this_in_hse06_ev": 0.11, "unpaired_electrons": 1}], "unpaired_electrons_tried_in_either_method": [1], "starts": {"HSE06": 2, "r²SCAN": 14}, "largest_force_ev_per_angstrom": 0.03, "relaxed_positions_of_atoms_that_moved_over_0.15_angstrom": {"La25": [11.45, 6.19, 1.76], "La33": [2.83, 8.06, 4.2], "La35": [-1.2, 3.22, 4.69], "La40": [11.24, 0.03, 3.39], "O52": [0.89, 7.43, 0.44], "O53": [3.46, 5.84, 11.15], "O58": [9.91, 8.11, 1.82], "O62": [2.09, 9.56, 2.41], "O68": [10.97, 9.44, 3.92], "O77": [8.06, 3.83, 2.48], "O84": [0.52, 6.94, 3.61], "O100": [11.06, 4.02, 2.43], "O103": [1.06, 8.2, 6.09], "O107": [1.34, 2.13, 6.82], "Ag111": [0.13, 8.8, 1.96]}}, {"charge": "+1", "unpaired_electrons": 0, "carriers": "on or beside the defect", "lowest_of_the_charges_tried_at_fermi_levels": "above 1.06 eV and below 3.47 eV", "formation_energy_in_r2scan_ev": -0.66, "correction_included_in_hse06_ev": 0.29, "bonds_of_the_added_Ag": "O at 2.24, O at 2.32, O at 2.52, La at 2.94, La at 3.10 Å", "unpaired_electrons_tried_in_either_method": [0, 2], "starts": {"HSE06": 2, "r²SCAN": 13}, "largest_force_ev_per_angstrom": 0.006, "relaxed_positions_of_atoms_that_moved_over_0.15_angstrom": {"La25": [11.51, 6.3, 1.8], "La35": [-1.23, 3.2, 4.64], "La40": [11.31, -0.06, 3.41], "O107": [1.36, 2.12, 6.84], "Ag111": [0.21, 8.97, 1.71]}}, {"charge": "0", "unpaired_electrons": 1, "carriers": "on or beside the defect", "formation_energy_in_r2scan_ev": 2.44, "bonds_of_the_added_Ag": "O at 2.23, O at 2.44, O at 2.52, La at 3.05, La at 3.12 Å", "atoms_with_most_spin": [{"atom": "Ag111", "spin": 0.46}, {"atom": "La25", "spin": 0.12, "from_the_added_atom_angstrom": 3.1, "bonds": "O at 2.20, O at 2.40, O at 2.43, O at 2.51, O at 2.54, Ag at 3.12 Å"}], "other_minima": [{"uncorrected_energy_over_this_in_hse06_ev": 0.16, "unpaired_electrons": 1}], "unpaired_electrons_tried_in_either_method": [1], "starts": {"HSE06": 2, "r²SCAN": 14}, "largest_force_ev_per_angstrom": 0.029, "relaxed_positions_of_atoms_that_moved_over_0.15_angstrom": {"Hf17": [12.5, 8.84, 8.1], "Hf19": [3.28, 5.26, 1.38], "La29": [8.92, 9.31, 11.64], "La33": [2.59, 8.22, 3.98], "La34": [1.6, 5.42, 10.0], "O52": [2.05, 7.0, 1.31], "O62": [1.86, 10.04, 2.62], "O83": [5.0, 6.23, 5.78], "O86": [11.22, 9.57, 9.53], "O87": [3.19, 5.75, 3.41], "O89": [1.37, 4.58, 0.76], "O97": [2.88, 3.09, 2.12], "Ag111": [-0.72, 7.27, -1.08]}}, {"charge": "−1", "unpaired_electrons": 0, "carriers": "on or beside the defect", "lowest_of_the_charges_tried_at_fermi_levels": "above 3.47 eV", "formation_energy_in_r2scan_ev": 4.67, "correction_included_in_hse06_ev": -0.19, "bonds_of_the_added_Ag": "O at 2.33, La at 3.04, La at 3.05, La at 3.10, La at 3.44 Å", "unpaired_electrons_tried_in_either_method": [0], "starts": {"HSE06": 1, "r²SCAN": 16}, "largest_force_ev_per_angstrom": 0.005, "relaxed_positions_of_atoms_that_moved_over_0.15_angstrom": {"Hf5": [3.21, 10.7, 6.76], "Hf17": [12.5, 8.83, 8.06], "Hf19": [3.28, 5.28, 1.41], "Hf20": [4.43, 4.8, 4.61], "La28": [0.1, 11.96, 7.14], "La29": [8.93, 9.24, 11.67], "La33": [2.58, 8.18, 3.92], "La34": [1.55, 5.43, 10.0], "La36": [8.82, 9.08, 7.73], "O52": [2.15, 7.05, 1.48], "O58": [9.62, 7.93, 2.0], "O61": [3.69, 8.95, 6.15], "O62": [1.83, 10.06, 2.63], "O65": [3.25, 3.69, 5.74], "O66": [1.64, 10.33, 7.97], "O79": [1.25, 0.75, 1.13], "O83": [5.02, 6.21, 5.82], "O86": [11.12, 9.72, 9.26], "O87": [3.19, 5.69, 3.48], "O98": [4.88, 6.81, 1.69], "O107": [1.46, 1.97, 6.86], "O108": [7.19, 7.62, 3.36], "Ag111": [-0.34, 7.69, -0.86]}}]}